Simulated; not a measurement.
{"formula": "NbS3", "space_group": "P2_1/m", "property": "one free layer's structure and bands, and the energy to peel it off the crystal", "method": {"name": "r²SCAN+rVV10", "program": "dft", "known_error": "In our tests its exfoliation energies lay within the wide scatter of measurements for three crystals and 35% under the one measurement for a fourth, and of gapless layers only graphene has been compared, whose work function it put 0.3 eV too low."}, "notes": ["The layer's values leave out spin–orbit coupling.", "The shortest contact between the crystal's layers is S–S.", "The layer was relaxed with about 14 Å of vacuum between its images, keeping its symmetry, and wasn't tested for distortions or unstable vibrations. Its cell is converged to about 0.3% by its stress, with any steps made between relaxations in fixed cells.", "The space group and the ground state are the bulk crystal's, as are the sizes of the errors in the later notes, though their warnings about the method hold for the layer too.", "The remaining notes are on the crystal's structure and ground state.", "A crystal with this formula and space group has been made, but this one began from another, predicted structure, and needn't have the same arrangement of atoms."], "structure": {"free_layer": {"layer_group_in_its_standard_setting": "pmmn", "cell": {"a": 3.343, "b": 4.919, "gamma": 90.0}, "columns": ["element", "x", "y", "height_Å"], "atoms": [["Nb", 0.75, 0.25, -1.439], ["Nb", 0.25, 0.75, 1.439], ["S", 0.25, 0.0188, -2.934], ["S", 0.25, 0.4812, -2.934], ["S", 0.75, 0.75, -0.449], ["S", 0.25, 0.25, 0.449], ["S", 0.75, 0.5188, 2.934], ["S", 0.75, 0.9812, 2.934]], "relaxed_in": "r²SCAN+rVV10"}, "bulk_crystal": {"cell": {"a": 4.901, "b": 3.35, "c": 8.937, "beta": 97.89}, "sites": [["Nb", "2e", 0.2085, 0.25, 0.3354], ["S", "2e", 0.0709, 0.25, 0.8287], ["S", "2e", 0.5957, 0.25, 0.8299], ["S", "2e", 0.7378, 0.25, 0.451]], "relaxed_in": "r²SCAN+rVV10", "starting_structure": "a calculated one from the Alexandria database"}}, "values": {"exfoliation_energy_meV_per_Å2": 25.6, "exfoliation_energy_meV_per_atom": 52, "layer_band_gap_eV": 0.0, "layer_states_at_fermi_level_per_eV_per_atom": 0.28, "layer_work_function_eV": 5.08, "layer_magnetic_order": "none", "layer_thickness_between_outermost_nuclei_Å": 5.87, "layer_strain_when_freed_percent": {"least": -0.2, "greatest": 0.4}, "layer_spacing_in_the_crystal_Å": 8.85, "shortest_contact_between_layers_Å": 3.64}, "ground_state": {"method": "r²SCAN+rVV10", "program": "dft", "energy_above_hull_meV_per_atom": 49, "magnetic_order": "none"}, "notes_on_the_results": {"notes": ["The remaining notes are on the crystal's structure and ground state.", "The crystal lies 49 meV per atom above another structure of this formula, one from the Materials Project in space group P2_1/m too but with its atoms arranged differently."]}, "run_times": {"this_property": ["r²SCAN+rVV10 single point, 6 runs (8 atoms): from 7 s (204 k-points, spin-polarised, cell with vacuum) to 37 s (1,632 k-points) on 16 vCPUs, summing to 91 s.", "r²SCAN+rVV10 single point (8 atoms, 187 k-points, cell with vacuum): 15 s on 4 vCPUs (Intel Xeon).", "r²SCAN+rVV10 relaxation in a fixed cell, 4 runs (8 atoms, 204 k-points, cell with vacuum): from 7 s (4 steps) to 11 s (5 steps) on 16 vCPUs, summing to 37 s.", "r²SCAN+rVV10 single point with band energies (8 atoms, 187 k-points, bands at 156 k-points, cell with vacuum): 32 s on 16 vCPUs (AMD EPYC).", "Together these used 44 vCPU-minutes."]}}